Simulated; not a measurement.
{"formula": "ZrTe", "space_group": "Pnma", "property": "electron–phonon coupling and superconductivity", "method": {"name": "Harmonic phonons and their coupling to the electrons by linear response in r²SCAN, without spin–orbit coupling, and then the isotropic Eliashberg equations, with an assumed μ* of 0.13, the conventional value (arXiv:cond-mat/9604124), which we take at the phonons' root mean square energy", "program": "dft", "known_error": "In our tests on 39 superconductors it gave 0.3 to 5.5 times the measured transition temperature, and typically 1.3 times, on 20 its λ was typically 1.5 times the value inferred from experiment, and a few metals that hardly superconduct, or don't, got transitions of up to 12 K."}, "notes": ["The mesh of phonons stands for a supercell 11 Å wide. The electrons' smearing of 0.4 eV, with which the phonons were calculated, can hide a weak charge-density wave. For the sums over the Fermi surface, the phonons and their coupling were interpolated onto a much denser mesh.", "A transition temperature of zero means that none was found down to 0.1 K.", "The remaining notes are on the crystal's structure and ground state.", "A real form can lie above another if it is made at high pressure or temperature. DFT can also misrank two forms, as r²SCAN puts rutile above anatase, and hcp Co above bcc."], "structure": {"cell": {"a": 7.438, "b": 3.812, "c": 6.993}, "sites": [["Zr", "4c", 0.0076, 0.25, 0.1876], ["Te", "4c", 0.2087, 0.25, 0.5752]], "relaxed_in": "r²SCAN", "starting_structure": "a measured one from the Crystallography Open Database"}, "values": {"electron_phonon_coupling_lambda": 0.28, "lambda_by_the_element_that_moves": {"Zr": 0.15, "Te": 0.14}, "three_lowest_branches_share_of_lambda_percent": 27, "most_strongly_coupled_share_of_the_zone_that_gives_half_of_lambda_percent": 34, "superconducting_temperature_K": 0.0, "superconducting_temperature_at_other_mu_star_K": {"0.10": 0, "0.16": 0}, "superconducting_temperature_anisotropic_K": 0.0, "sommerfeld_coefficient_with_phonon_enhancement_mJ_per_K2_per_mol_of_formula_units": 2.4, "states_of_both_spins_at_fermi_level_per_eV_per_atom": 0.39, "plasma_energy_eV": 2.0, "root_mean_square_fermi_speed_1e6_m_per_s": 0.31, "coupling_weighted_logarithmic_mean_phonon_energy_meV": 14, "coupling_weighted_root_mean_square_phonon_energy_meV": 17, "lambda_times_mean_square_phonon_energy_meV2": 82, "phonon_energy_below_which_half_of_lambda_lies_meV": 15, "highest_phonon_energy_meV": 28}, "ground_state": {"method": "r²SCAN", "program": "dft", "energy_above_hull_meV_per_atom": 25, "magnetic_order": "none"}, "notes_on_the_results": {"notes": ["With an eighth of the points on the mesh for the Fermi surface, λ comes out 8% lower. That is usually mostly the coarser mesh's own error, and no error bar. The full mesh's density of states is within 3% of the converged one. The phonons' own mesh wasn't refined. At q = (0, 0.5, 0), q = (0, 0.5, 0.5), q = (0.5, 0, 0), q = (0.5, 0, 0.5), q = (0.5, 0.5, 0) and q = (0.5, 0.5, 0.5) in the reciprocal axes of the cell that is given, where a distortion would double the primitive cell, the phonons are merely interpolated, so an instability there could be missed.", "The remaining notes are on the crystal's structure and ground state.", "The crystal lies 25 meV per atom above another structure of this formula, a measured one (COD 1541211) in space group P-6m2."]}, "run_times": {"this_property": ["r²SCAN single point, 2 runs (8 atoms): 6 s (54 k-points) and 21 s (450 k-points) on 4 vCPUs (AMD EPYC).", "r²SCAN relaxation (8 atoms, 192 k-points, 2 steps): 8 s on 16 vCPUs (AMD EPYC).", "r²SCAN DFPT electron–phonon coupling with its ground state, Boltzmann resistivity and Eliashberg equations (8 atoms, 324 k-points, 12-point q-mesh, 6,144-point fine k- and q-mesh): 69 min on 60 vCPUs (Intel Xeon).", "Together these used 69 vCPU-hours."]}}